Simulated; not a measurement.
{"formula": "NaGeSe2", "space_group": "P2/m", "property": "band gap", "method": {"name": "HSE06, without phonons or spin–orbit coupling, but for the values that name the coupling", "program": "dft", "known_error": "In our tests on 150 semiconductors to which it gave 1 to 4 eV, HSE06 missed the measured gap by 0.3 eV on average, and was up to about 1 eV too narrow in ionic ones."}, "notes": ["Coordinates of k are in the reciprocal axes of the conventional cell."], "caution": "The crystal's structure or ground state is in some doubt; see the notes after the results.", "values": {"band_gap_eV": 1.1, "gap_type": "indirect, but nearly direct", "valence_top_at": "Γ", "conduction_bottom_at": "zone-boundary point k = (0, 0, 0.5)", "least_direct_gap_eV": 1.11, "least_direct_gap_at": "zone-boundary point k = (0, 0, 0.5)", "band_gap_with_spin_orbit_eV": 1.09}, "structure": {"cell": {"a": 6.935, "b": 3.798, "c": 8.382, "beta": 109.93}, "sites": [["Na", "1a", 0, 0, 0], ["Na", "1g", 0.5, 0, 0.5], ["Ge", "2n", 0.0401, 0.5, 0.6536], ["Se", "2m", 0.2713, 0, 0.7632], ["Se", "2n", 0.236, 0.5, 0.2563]], "relaxed_in": "r²SCAN+rVV10", "starting_structure": "a calculated one from the Alexandria database"}, "ground_state": {"method": "r²SCAN+rVV10", "program": "dft", "energy_above_hull_meV_per_atom": 10, "band_gap_eV": 0.56, "magnetic_order": "none"}, "notes_on_the_results": {"notes": ["The gap with spin–orbit coupling is HSE06's, less the 0.01 eV that the coupling takes from the gap in r²SCAN on this structure.", "The remaining notes are on the crystal's structure and ground state.", "The crystal lies 10 meV per atom above another structure of this formula, one built by analogy with a form of LiGeSe₂, in space group P-1."]}, "run_times": {"this_property": ["HSE06 single point with band energies (8 atoms, 72 k-points, bands at 2 k-points): 24 s on 16 vCPUs (Intel Xeon).", "r²SCAN single point, 2 runs (8 atoms): 5 s (50 k-points) and 18 s (192 k-points) on 4 vCPUs (Intel Xeon).", "r²SCAN single point with band energies (8 atoms, 120 k-points, bands at 192 k-points): 13 s on 16 vCPUs (Intel Xeon).", "r²SCAN single point with band energies (8 atoms, 120 k-points, bands at 21 k-points): 17 s on 4 vCPUs (Intel Xeon).", "r²SCAN+SOC single point with band energies (8 atoms, 72 k-points, with a search for the band edges over many further k-points): 17 s on 16 vCPUs (Intel Xeon).", "Together these used 17 vCPU-minutes.", "Of these, the runs added for a study of the band edges with spin–orbit coupling (methods run: r²SCAN, r²SCAN+SOC) used 11 vCPU-minutes.", "A calculation may also rest on runs that weren't added for it."]}}